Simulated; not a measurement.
{"subject": "Diffusion of Ag along the coincidence interface of Ru(0001) with O-terminated α-quartz SiO2(0001)", "series": ["Solutes and the host's own atoms diffusing along the coincidence interface of Ru(0001) with O-terminated α-quartz SiO2(0001), in which the moving element changes", "Diffusion of Ag along interfaces of Ru (hcp), in which the liner or cap changes"], "method": "Plane-wave PAW r²SCAN, at a cutoff of 540 eV, with no spin–orbit coupling, zero-point energy, tunnelling or entropy. The periodic cell has 159 sites and one defect, 9.8 Å from its images. Its size is fixed, as are the atoms at its second interface, 14.3 Å away through the Ru and 11.1 Å on the other side. The perfect crystal's cell has 96 sites, and meshes that are about as dense. A learned potential proposed the defect's forms and the hops between them, some of several atoms at once, from 4.5 Å into the Ru, where heights are negative, to 1.0 Å beyond the interface. The guest wasn't tried on the sites of the SiO2 or inside that, where it may lie lower. An optimiser of ours then relaxed on r²SCAN's forces the forms that might be lowest, and the forms and saddles of the lowest routes, aiming at 0.03 eV/Å, on 6 k-points and with a Gaussian smearing of 0.25 eV. Those runs had no spin. It passed by those of the host's hops that the potential, corrected by the case's DFT results, put about 0.3 eV or more under their route's top. For some lesser hop it found only a path that stays under the route's top, and no saddle. Hops in which atoms pass from site to site in a ring round the cell were left out. Each relaxed hop was traced from end to end, in steps that move no atom by more than about 1 Å, so a short one may have no points but its ends and its top. No frequencies were calculated. Each energy is a single point on 31 k-points, with a search for lower electronic states, extrapolated from a smearing of 0.15 eV. There the program solves a few k-points and interpolates to the rest, and the search's trials take a coarser mesh. The other methods are such single points on r²SCAN's deciding structures, on 31 k-points, scaled to their own volume of Ru: PBEsol (510 eV, lengths × 0.9954) and RPBE (510 eV, lengths × 1.0116). Lengths, charges and moments are r²SCAN's. A route is a chain of hops that carries Ag on without end, at least partly along the named direction, and its migration barrier is its highest point over that defect's lowest form. A guest and its vacancy or extra atom travel together, within about half the cell's width, so routes on which they part are left out. Each activation energy counts from the lowest state in its own cell, so where the interface binds the mover it can have a higher one than the crystal and still carry more. An activation energy adds the cost of forming that defect from the lowest state of Ag in the same cell, with the host's atoms taken from or given to the perfect crystal.", "known_errors": "In random cases without a gap, a second search, twice as hard and on another potential, changed the easiest direction's value by 0.03 eV on average (2% of the mean value), and by over 0.1 eV in 4 of 32, and the other direction's by 0.02 eV on average (1% of the mean value), and by over 0.1 eV in 3 of 32. In tests, mostly of metals' grain boundaries, a new search in a cell of about twice the area changed the easiest direction's value by 0.15 eV on average (8% of the mean value), and by over 0.1 eV in 7 of 12, and the other direction's by 0.13 eV on average (6% of the mean value), and by over 0.1 eV in 3 of 11. One ordered boundary or interface at 0 K isn't a real one, which is more disordered and has many routes.", "lab_check": "This sort missed its lab check, of activation energies along wires' interfaces. Differences between liners or caps were off by 0.39 eV, or 128% of their measured size. Real liners and caps are often amorphous, and ours are crystals.", "clean_interface": {"method": "r²SCAN", "surface_cells_of_wire_and_partner": [13, 4], "angle_between_their_shortest_lattice_vectors_deg": 13.9, "wire_strain_percent": 0, "partner_principal_strains_percent": [-0.9, -0.9], "wire_thickness_A": 14.3, "partner_thickness_A": 11.2, "wire_atoms_in_a_full_layer": 13, "wire_atoms_added_at_the_interface": 0, "wires_outer_layers": [{"atoms": 13, "spacing_from_the_partners_first_layer_A": 1.63}], "pairs_across_the_interface": {"Ru-O": {"shortest_A": 1.97, "within_2.54_A": {"pairs_per_nm2": 19.4, "mean_A": 2.16}}, "Ru-Si": {"shortest_A": 2.73, "within_3.08_A": {"pairs_per_nm2": 4.9, "mean_A": 2.97}}}, "work_of_parting_one_layer_within_the_wire_J_m2": 5.56, "found_by": "learned potentials' searches over translations and the number of the wire's atoms, with the lowest forms relaxed in r²SCAN. The orientation and termination were chosen, and the interface was kept sharp."}, "doubts": ["Some of these results are doubtful; see the notes after them."], "in_the_perfect_crystal": [{"defect": "Ag on a site", "searched": {"PET-MAD": {"starts": 5, "forms": 1}, "r²SCAN": {"forms": 1}}, "forms": [{"form": "A", "Ag": {"neighbours_A": {"Ru": [2.69, 2.7, 2.7, 2.7, 2.7, 2.7, 2.74, 2.74, 2.74, 2.74, 2.74, 2.74]}, "next_atom_beyond_those_A": 3.77, "Voronoi_volume_A3": 14.2, "from_the_nearest_Ru_site_A": 0.0, "Bader_charge_e": -0.11}, "over_the_lowest_form_eV": {"r²SCAN": 0.0}}], "lowest_form_over_the_lowest_state_of_Ag_here_eV": {"r²SCAN": 0.0, "PBEsol": 0.0, "RPBE": 0.0}}, {"defect": "Ag in place of Ru, with one Ru vacancy", "searched": {"PET-MAD": {"starts": 40, "forms": 11, "paths": 35}, "r²SCAN": {"forms": 4, "paths": 3, "further_tops_looked_at": 1}}, "forms": [{"form": "A", "Ag": {"neighbours_A": {"Ru": [2.65, 2.66, 2.69, 2.69, 2.72, 2.74, 2.74, 2.76, 2.77, 2.78, 2.78]}, "next_atom_beyond_those_A": 3.7, "Voronoi_volume_A3": 15.6, "from_the_nearest_Ru_site_A": 0.11, "Bader_charge_e": -0.11}, "emptiest_Ru_site_before_it_was_emptied": {"neighbours_A": {"Ru": [2.64, 2.64, 2.64, 2.64, 2.64, 2.64, 2.7, 2.7, 2.7, 2.7, 2.7, 2.7]}, "next_atom_beyond_those_A": 3.78, "Voronoi_volume_A3": 13.5}, "nearest_atom_to_that_site_now_A": 2.54, "Ag_to_that_A": 2.54, "over_the_lowest_form_eV": {"r²SCAN": 0.0}}, {"form": "B", "Ag": {"neighbours_A": {"Ru": [2.67, 2.67, 2.69, 2.69, 2.7, 2.71, 2.73, 2.73, 2.77, 2.78, 2.86]}, "next_atom_beyond_those_A": 3.69, "Voronoi_volume_A3": 15.5, "from_the_nearest_Ru_site_A": 0.09, "Bader_charge_e": -0.12}, "emptiest_Ru_site_before_it_was_emptied": {"neighbours_A": {"Ru": [2.64, 2.64, 2.64, 2.64, 2.64, 2.64, 2.7, 2.7, 2.7, 2.7, 2.7, 2.7]}, "next_atom_beyond_those_A": 3.78, "Voronoi_volume_A3": 13.5}, "nearest_atom_to_that_site_now_A": 2.61, "Ag_to_that_A": 2.61, "over_the_lowest_form_eV": {"r²SCAN": 0.02}}, {"form": "C", "Ag": {"neighbours_A": {"Ru": [2.69, 2.69, 2.7, 2.7, 2.7, 2.7, 2.74, 2.74, 2.74, 2.74, 2.75, 2.75]}, "next_atom_beyond_those_A": 3.77, "Voronoi_volume_A3": 14.2, "from_the_nearest_Ru_site_A": 0.0, "Bader_charge_e": -0.11}, "emptiest_Ru_site_before_it_was_emptied": {"neighbours_A": {"Ru": [2.64, 2.64, 2.64, 2.64, 2.64, 2.64, 2.7, 2.7, 2.7, 2.7, 2.7, 2.7]}, "next_atom_beyond_those_A": 3.78, "Voronoi_volume_A3": 13.5}, "nearest_atom_to_that_site_now_A": 2.61, "Ag_to_that_A": 4.68, "over_the_lowest_form_eV": {"r²SCAN": 0.35}}], "lowest_form_over_the_lowest_state_of_Ag_here_eV": {"r²SCAN": 2.43, "PBEsol": 2.66, "RPBE": 2.28}, "main_hops": [{"hop": 1, "between_forms": ["B", "B"], "atoms_that_move_A": [["Ag", 2.52]], "Ag_at_the_top": {"neighbours_A": {"Ru": [2.46, 2.51, 2.51, 2.59, 2.87, 2.87, 2.88, 2.88]}, "next_atom_beyond_those_A": 3.48, "Voronoi_volume_A3": 17.5, "Bader_charge_e": -0.04}, "top_over_its_two_ends_eV": {"r²SCAN": [1.4, 1.4]}, "top_over_the_lowest_form_eV": {"r²SCAN": 1.42}}, {"hop": 2, "between_forms": ["B", "B"], "atoms_that_move_A": [["Ru", 2.76]], "Ru_at_the_top": {"neighbours_A": {"Ru": [2.35, 2.47, 2.47, 2.79, 2.8, 2.8, 2.8], "Ag": [2.6]}, "next_atom_beyond_those_A": 3.45, "Voronoi_volume_A3": 16.8, "Bader_charge_e": 0.1}, "top_over_its_two_ends_eV": {"r²SCAN": [2.23, 2.23]}, "top_over_the_lowest_form_eV": {"r²SCAN": 2.25}}, {"hop": 3, "between_forms": ["B", "C"], "atoms_that_move_A": [["Ru", 2.63]], "Ru_at_the_top": {"neighbours_A": {"Ru": [2.4, 2.44, 2.44, 2.54, 2.8, 2.8, 2.83, 2.83]}, "next_atom_beyond_those_A": 3.46, "Voronoi_volume_A3": 16.8, "Bader_charge_e": 0.08}, "top_over_its_two_ends_eV": {"r²SCAN": [2.34, 2.01]}, "top_over_the_lowest_form_eV": {"r²SCAN": 2.36}}], "lowest_route_in_any_direction": {"hops_in_a_repeat": 5, "repeat_A": 2.7, "highest_hop": 3, "migration_barrier_eV": {"r²SCAN": 2.36, "PBEsol": 2.45, "RPBE": 2.17}}}, {"defect": "Ag as an interstitial, or on a site beside an interstitial Ru atom", "not_calculated": "The learned potential put this defect's forms, and any routes that it found, over 1 eV above another's."}], "at_the_interface": [{"defect": "Ag on a site", "searched": {"PET-MAD": {"starts": 42, "forms": 27}, "r²SCAN": {"forms": 4}}, "forms": [{"form": "A", "Ag": {"height_A": -0.4, "neighbours_A": {"O": [2.61, 2.8, 2.97, 2.98], "Ru": [2.75, 2.76, 2.76, 2.78, 2.81, 2.81, 2.86, 2.96, 2.96]}, "next_atom_beyond_those_A": 3.29, "Voronoi_volume_A3": 15.9, "from_the_nearest_Ru_site_A": 0.48, "Bader_charge_e": 0.19}, "over_the_lowest_form_eV": {"r²SCAN": 0.0}}], "lowest_form_over_the_lowest_state_of_Ag_here_eV": {"r²SCAN": 0.0, "PBEsol": 0.0, "RPBE": 0.0}}, {"defect": "Ag in place of Ru, with one Ru vacancy", "searched": {"PET-MAD": {"starts": 292, "forms": 319, "paths": 265}, "r²SCAN": {"forms": 43, "paths": 17, "further_tops_looked_at": 7}}, "forms": [{"form": "A", "Ag": {"height_A": -0.45, "neighbours_A": {"O": [2.63, 3.01, 3.04, 3.05, 3.18], "Ru": [2.75, 2.78, 2.8, 2.81, 2.81, 2.85, 2.89, 2.95]}, "next_atom_beyond_those_A": 3.37, "Voronoi_volume_A3": 17.1, "from_the_nearest_Ru_site_A": 0.46, "Bader_charge_e": 0.18}, "emptiest_Ru_site_before_it_was_emptied": {"height_A": -0.76, "neighbours_A": {"O": [2.07, 2.13]}, "next_atom_beyond_those_A": 2.55, "Voronoi_volume_A3": 12.5}, "nearest_atom_to_that_site_now_A": 1.69, "Ag_to_that_A": 2.62, "over_the_lowest_form_eV": {"r²SCAN": 0.0}}, {"form": "B", "Ag": {"height_A": -0.55, "neighbours_A": {"O": [2.33, 2.67], "Ru": [2.69, 2.7, 2.71, 2.76, 2.86, 2.9, 2.94, 3.08], "Si": [2.95]}, "next_atom_beyond_those_A": 3.23, "Voronoi_volume_A3": 17.5, "from_the_nearest_Ru_site_A": 0.45, "Bader_charge_e": 0.21}, "emptiest_Ru_site_before_it_was_emptied": {"height_A": -0.87, "neighbours_A": {"O": [2.19, 2.76], "Ru": [2.52, 2.55, 2.56, 2.58, 2.65, 2.67, 2.7, 2.71, 2.75]}, "next_atom_beyond_those_A": 3.11, "Voronoi_volume_A3": 13.3}, "nearest_atom_to_that_site_now_A": 2.42, "Ag_to_that_A": 2.47, "over_the_lowest_form_eV": {"r²SCAN": 1.15}}, {"form": "C", "Ag": {"height_A": -0.5, "neighbours_A": {"O": [2.17, 2.47], "Ru": [2.71, 2.76, 2.79, 2.83, 2.87, 2.89]}, "next_atom_beyond_those_A": 2.97, "Voronoi_volume_A3": 16.0, "from_the_nearest_Ru_site_A": 0.2, "Bader_charge_e": 0.28}, "emptiest_Ru_site_before_it_was_emptied": {"height_A": -0.86, "neighbours_A": {"O": [2.14, 2.86], "Ru": [2.53, 2.55, 2.55, 2.57, 2.64, 2.71, 2.72, 2.75, 2.81]}, "next_atom_beyond_those_A": 3.06, "Voronoi_volume_A3": 13.7}, "nearest_atom_to_that_site_now_A": 2.42, "Ag_to_that_A": 2.45, "over_the_lowest_form_eV": {"r²SCAN": 1.37}}, {"form": "D", "Ag": {"height_A": -0.57, "neighbours_A": {"O": [2.14]}, "next_atom_beyond_those_A": 2.62, "Voronoi_volume_A3": 16.1, "from_the_nearest_Ru_site_A": 0.29, "Bader_charge_e": 0.21}, "emptiest_Ru_site_before_it_was_emptied": {"height_A": -0.65, "neighbours_A": {"O": [2.22, 2.22]}, "next_atom_beyond_those_A": 2.55, "Voronoi_volume_A3": 13.4}, "nearest_atom_to_that_site_now_A": 2.28, "Ag_to_that_A": 2.55, "over_the_lowest_form_eV": {"r²SCAN": 1.62}}, {"form": "E", "Ag": {"height_A": -0.66, "neighbours_A": {"O": [2.23, 2.68], "Ru": [2.66, 2.69, 2.72, 2.77, 2.83, 2.86, 2.87, 2.96], "Si": [2.86]}, "next_atom_beyond_those_A": 3.25, "Voronoi_volume_A3": 16.1, "from_the_nearest_Ru_site_A": 0.21, "Bader_charge_e": 0.18}, "emptiest_Ru_site_before_it_was_emptied": {"height_A": -0.89, "neighbours_A": {"O": [2.02]}, "next_atom_beyond_those_A": 2.53, "Voronoi_volume_A3": 12.7}, "nearest_atom_to_that_site_now_A": 1.9, "Ag_to_that_A": 2.63, "host_atoms_well_off_their_sites": 3, "over_the_lowest_form_eV": {"r²SCAN": 1.86}}], "lowest_form_over_the_lowest_state_of_Ag_here_eV": {"r²SCAN": 0.14, "PBEsol": 0.17, "RPBE": 0.08}, "main_hops": [{"hop": 1, "between_forms": ["D", "C"], "atoms_that_move_A": [["Ag", 2.43]], "Ag_at_the_top": {"height_A": -0.43, "neighbours_A": {"O": [2.09, 2.59], "Ru": [2.49, 2.63, 2.66], "Si": [2.85]}, "next_atom_beyond_those_A": 3.03, "Voronoi_volume_A3": 18.1, "Bader_charge_e": 0.32}, "top_over_its_two_ends_eV": {"r²SCAN": [0.55, 0.8]}, "top_over_the_lowest_form_eV": {"r²SCAN": 2.17}}, {"hop": 2, "between_forms": ["one that isn't listed", "one that isn't listed"], "atoms_that_move_A": [["Ru", 2.62], ["O", 0.84], ["O", 0.82], ["O", 0.81]], "Ru_at_the_top": {"height_A": -0.5, "neighbours_A": {"O": [2.03, 2.07], "Ru": [2.39, 2.48], "Ag": [2.58]}, "next_atom_beyond_those_A": 3.05, "Voronoi_volume_A3": 16.8, "Bader_charge_e": 0.65, "moment_muB": 1.34}, "top_over_the_lowest_form_eV": {"r²SCAN": 3.01}}, {"hop": 3, "between_forms": ["E", "B"], "atoms_that_move_A": [["Ru", 2.7]], "Ru_at_the_top": {"height_A": -0.72, "neighbours_A": {"O": [1.9], "Ru": [2.26]}, "next_atom_beyond_those_A": 2.51, "Voronoi_volume_A3": 15.4, "Bader_charge_e": 0.46, "moment_muB": 0.85}, "top_over_its_two_ends_eV": {"r²SCAN": [1.33, 2.04]}, "top_over_the_lowest_form_eV": {"r²SCAN": 3.19}}], "lowest_route_along_[2-1-10]": {"highest_hop": 3, "migration_barrier_eV": {"r²SCAN": 3.19, "PBEsol": 3.43, "RPBE": 2.89}}, "lowest_route_along_[01-10]": {"highest_hop": 3, "migration_barrier_eV": {"r²SCAN": 3.19, "PBEsol": 3.43, "RPBE": 2.89}}}, {"defect": "Ag as an interstitial, or on a site beside an interstitial Ru atom", "searched": {"PET-MAD": {"starts": 309, "forms": 151, "paths": 303}, "r²SCAN": {"forms": 17, "paths": 3, "further_tops_looked_at": 9}}, "forms": [{"form": "A", "Ag": {"height_A": 1.35, "neighbours_A": {"O": [2.21, 2.23, 2.26]}, "next_atom_beyond_those_A": 2.72, "Voronoi_volume_A3": 15.1, "from_the_nearest_Ru_site_A": 2.64, "Bader_charge_e": 0.53}, "over_the_lowest_form_eV": {"r²SCAN": 0.0}}, {"form": "B", "Ag": {"height_A": -0.45, "neighbours_A": {"O": [2.72, 2.75, 3.01, 3.08, 3.22], "Ru": [2.73, 2.75, 2.75, 2.77, 2.79, 2.84, 2.85, 2.9, 2.95], "Si": [3.39]}, "next_atom_beyond_those_A": 3.67, "Voronoi_volume_A3": 16.2, "from_the_nearest_Ru_site_A": 0.39, "Bader_charge_e": 0.17}, "Ru_atom_farthest_off_a_site": {"height_A": 0.9, "neighbours_A": {"O": [1.86, 1.95], "Ru": [2.29, 2.35]}, "next_atom_beyond_those_A": 2.9, "Voronoi_volume_A3": 12.9, "from_the_nearest_Ru_site_A": 2.06}, "Ag_to_that_A": 5.03, "host_atoms_well_off_their_sites": 5, "over_the_lowest_form_eV": {"r²SCAN": 0.86}}, {"form": "C", "Ag": {"height_A": -0.65, "neighbours_A": {"O": [2.48, 2.58], "Ru": [2.69, 2.73, 2.76, 2.78, 2.79, 2.82, 2.84, 2.84, 2.85, 2.92], "Si": [2.96]}, "next_atom_beyond_those_A": 3.57, "Voronoi_volume_A3": 15.2, "from_the_nearest_Ru_site_A": 0.12, "Bader_charge_e": 0.09}, "Ru_atom_farthest_off_a_site": {"height_A": 0.9, "neighbours_A": {"O": [1.85, 1.94], "Ru": [2.31, 2.32]}, "next_atom_beyond_those_A": 2.85, "Voronoi_volume_A3": 12.9, "from_the_nearest_Ru_site_A": 2.09}, "Ag_to_that_A": 2.85, "host_atoms_well_off_their_sites": 4, "over_the_lowest_form_eV": {"r²SCAN": 0.98}}], "main_hops": [{"hop": 1, "between_forms": ["B", "C"], "atoms_that_move_A": [["Ru", 2.84], ["Ag", 2.66]], "Ag_at_the_top": {"height_A": 1.57, "neighbours_A": {"O": [2.27, 2.38, 2.43, 2.52, 2.54], "Ru": [2.65]}, "next_atom_beyond_those_A": 2.99, "Voronoi_volume_A3": 15.2, "Bader_charge_e": 0.65, "moment_muB": -0.0}, "top_over_its_two_ends_eV": {"r²SCAN": [2.76, 2.63]}, "top_over_the_lowest_form_eV": {"r²SCAN": 3.62}}], "lowest_route_along_[2-1-10]": {"highest_hop": 1, "migration_barrier_eV": {"r²SCAN": 3.62, "PBEsol": 4.29, "RPBE": 3.6}}, "lowest_route_along_[01-10]": {"highest_hop": 1, "migration_barrier_eV": {"r²SCAN": 3.62, "PBEsol": 4.29, "RPBE": 3.6}}}], "result": {"in the perfect crystal": {"carried_in_r²SCAN_by": "Ag in place of Ru, with one Ru vacancy", "activation_energy_eV": {"r²SCAN": 4.79, "PBEsol": 5.11, "RPBE": 4.45}}, "along [2-1-10]": {"carried_in_r²SCAN_by": "Ag in place of Ru, with one Ru vacancy", "activation_energy_eV": {"r²SCAN": 3.32, "PBEsol": 3.6, "RPBE": 2.97}}, "along [01-10]": {"carried_in_r²SCAN_by": "Ag in place of Ru, with one Ru vacancy", "activation_energy_eV": {"r²SCAN": 3.32, "PBEsol": 3.6, "RPBE": 2.97}}, "segregation_energy_eV_negative_if_bound": {"r²SCAN": -1.61, "PBEsol": -1.51, "RPBE": -1.49}, "easiest_top_over_the_lowest_state_in_the_perfect_crystal_eV": {"r²SCAN": 1.71, "PBEsol": 2.09, "RPBE": 1.48}, "easiest_direction_less_the_perfect_crystal_eV": {"r²SCAN": -1.47, "PBEsol": -1.51, "RPBE": -1.48}, "agreement": "The methods agree on the sign. In r²SCAN, PBEsol and RPBE the activation energy is lower along the interface. They span 0.04 eV, or 3% of the largest.", "with_the_segregation_energy_counted": {"about": "That difference plus the segregation energy is the change in the activation energy of the flux of Ag, while it's dilute and in equilibrium with the perfect crystal. A strongly bound one soon fills its sites, and then gains less.", "easiest_direction_less_the_perfect_crystal_eV": {"r²SCAN": -3.08, "PBEsol": -3.02, "RPBE": -2.97}, "agreement": "The methods agree on the sign. In r²SCAN, PBEsol and RPBE that flux has a lower activation energy along the interface. They span 0.11 eV, or 4% of the largest."}, "log10_rates": {"about": "The common logarithm of (kT/h) exp(−E/kT), per second, with that activation energy as E. The prefactor is assumed, and entropies and correlation are left out, so it may be off by a few powers of ten.", "at_100_C": {"easiest direction": {"r²SCAN": -31.9, "PBEsol": -35.7, "RPBE": -27.2, "spread": 8.5}, "perfect crystal": {"r²SCAN": -51.8, "PBEsol": -56.1, "RPBE": -47.2, "spread": 8.9}}, "at_400_C": {"easiest direction": {"r²SCAN": -11.7, "PBEsol": -13.8, "RPBE": -9.1, "spread": 4.7}, "perfect crystal": {"r²SCAN": -22.7, "PBEsol": -25.1, "RPBE": -20.2, "spread": 4.9}}}}, "structures": {"of": "Ag in place of Ru, with one Ru vacancy, at the interface, relaxed in r²SCAN", "cell_A": [[9.4652, 2.342, 0.0], [-6.7608, 7.0261, 0.0], [0.3336, -0.0335, 25.4261]], "interface_at_z_A": 12.71, "symbols": "Si Si Si Si O O O O O O O O Ru Ru Ru Ru Ru Ru Ru Ru Ru Ru Ru Ru Ru O O O O O O O O Si Si Si Si O O O O O O O O Si Si Si Si O O O O O O O O Si Si Si Si O O O O O O O O Si Si Si Si O O O O O O O O Ru Ru Ru Ru Ru Ru Ru Ru Ru Ru Ru Ru Ru Ru Ru Ru Ru Ru Ru Ru Ru Ru Ru Ru Ru Ru Ru Ru Ru Ru Ru Ru Ru Ru Ru Ru Ru Ru Ru Ru Ru Ru Ru Ru Ru Ru Ru Ru Ru Ru Ru Ru Ru Ru Ru Ru Ru Ru Ru Ru Ru Ru Ru Ru Ru Ru Ru Ru Ru Ru Ru Ru Ru Ru Ru Ru Ag", "lowest_form_A": [[6.59, 3.06, 21.91], [3.56, 6.03, 21.89], [2.09, 1.33, 21.9], [-1.09, 5.08, 21.99], [6.25, 1.89, 23.03], [3.45, 4.64, 22.68], [-4.71, 7.05, 22.89], [-0.81, 3.86, 23.06], [-1.66, 6.23, 23.01], [1.81, 2.61, 22.83], [3.22, 7.2, 22.99], [6.55, 4.45, 22.73], [-5.98, 7.07, 24.67], [-0.62, 2.4, 24.72], [-1.95, 4.68, 24.68], [-3.4, 7.06, 24.59], [2.08, 2.41, 24.73], [0.69, 4.68, 24.7], [-0.6, 7.06, 24.65], [4.86, 2.37, 24.68], [3.46, 4.68, 24.66], [2.1, 7.04, 24.68], [7.45, 2.32, 24.74], [6.18, 4.69, 24.66], [4.69, 7.06, 24.67], [-2.2, 7.97, 13.27], [1.63, 4.49, 13.66], [8.91, 2.11, 13.59], [-2.92, 3.68, 13.6], [0.52, 6.86, 13.62], [4.36, 3.6, 13.24], [-4.56, 5.71, 13.7], [-0.77, 2.34, 13.82], [1.04, 5.68, 14.63], [4.59, 2.3, 14.22], [-3.74, 4.64, 14.62], [-0.31, 1.01, 14.62], [6.03, 2.59, 14.92], [2.17, 6.32, 15.57], [1.23, 1.23, 15.06], [-2.73, 5.41, 15.61], [-0.13, 5.08, 15.54], [3.59, 2.03, 15.47], [4.76, 5.99, 15.46], [8.37, 2.98, 15.98], [6.84, 2.61, 16.33], [3.51, 6.19, 16.46], [2.22, 1.64, 16.26], [-1.42, 5.0, 16.48], [-0.05, 8.18, 17.0], [3.4, 4.94, 17.45], [-4.49, 7.48, 17.36], [-1.57, 3.5, 17.04], [-1.32, 6.01, 17.73], [1.76, 2.94, 17.09], [3.74, 7.53, 17.29], [6.38, 3.71, 17.43], [-0.7, 7.4, 18.25], [2.4, 3.93, 18.2], [-5.26, 6.37, 18.27], [-2.29, 2.58, 18.17], [4.88, 1.24, 18.9], [1.19, 4.72, 18.92], [2.82, 9.2, 18.96], [6.08, 5.79, 18.96], [0.43, 7.15, 19.38], [3.24, 3.19, 19.34], [-4.23, 5.86, 19.41], [-1.17, 2.07, 19.22], [1.14, 5.88, 20.05], [4.3, 2.21, 20.04], [-3.56, 4.57, 20.12], [-0.42, 0.91, 20.05], [5.48, 3.05, 20.73], [2.63, 6.2, 20.57], [0.93, 1.41, 20.78], [-2.1, 4.89, 20.76], [0.34, 5.44, 21.37], [3.53, 1.34, 21.17], [5.03, 6.36, 21.34], [8.02, 2.72, 21.19], [8.52, 3.17, 1.3], [-2.32, 3.17, 1.31], [-3.66, 5.53, 1.27], [1.76, 0.83, 1.29], [0.4, 3.17, 1.33], [-0.96, 5.54, 1.29], [-2.3, 7.85, 1.28], [3.12, 3.18, 1.3], [1.75, 5.51, 1.28], [0.4, 7.86, 1.33], [5.81, 3.2, 1.32], [4.46, 5.52, 1.28], [3.09, 7.86, 1.31], [-6.35, 7.08, 3.44], [-0.95, 2.39, 3.45], [-2.31, 4.74, 3.43], [-3.65, 7.08, 3.43], [1.77, 2.39, 3.45], [0.41, 4.74, 3.43], [-0.95, 7.08, 3.44], [4.46, 2.39, 3.44], [3.11, 4.73, 3.45], [1.75, 7.07, 3.44], [7.17, 2.4, 3.45], [5.8, 4.74, 3.44], [4.46, 7.07, 3.43], [8.52, 3.16, 5.6], [-2.3, 3.16, 5.57], [-3.65, 5.51, 5.58], [1.77, 0.82, 5.6], [0.41, 3.16, 5.58], [-0.95, 5.51, 5.57], [-2.3, 7.85, 5.6], [3.12, 3.16, 5.59], [1.76, 5.5, 5.6], [0.4, 7.85, 5.6], [5.81, 3.16, 5.59], [4.47, 5.51, 5.6], [3.11, 7.84, 5.6], [0.42, 0.04, 7.72], [-0.94, 2.38, 7.71], [-2.29, 4.72, 7.71], [-3.63, 7.07, 7.73], [1.77, 2.37, 7.74], [0.4, 4.71, 7.71], [-0.96, 7.06, 7.73], [4.47, 2.37, 7.75], [3.13, 4.72, 7.74], [1.76, 7.06, 7.73], [7.16, 2.38, 7.74], [5.82, 4.7, 7.73], [4.47, 7.04, 7.73], [8.53, 3.16, 9.83], [-2.31, 3.13, 9.82], [-3.64, 5.5, 9.84], [1.83, 0.82, 9.86], [0.42, 3.14, 9.83], [-0.95, 5.51, 9.87], [-2.31, 7.85, 9.9], [3.13, 3.16, 9.83], [1.79, 5.47, 9.86], [0.39, 7.83, 9.87], [5.8, 3.1, 9.91], [4.48, 5.43, 9.9], [3.12, 7.79, 9.8], [-6.39, 6.97, 11.8], [-0.93, 2.37, 11.87], [-2.33, 4.59, 11.85], [-3.61, 6.89, 12.04], [0.44, 4.71, 11.84], [-0.86, 7.01, 12.01], [3.07, 4.77, 12.09], [1.75, 7.02, 11.86], [7.32, 2.38, 11.91], [5.86, 4.71, 11.99], [4.45, 7.12, 11.86], [1.85, 2.27, 12.26]], "top_of_the_easiest_route_A": [[6.59, 3.06, 21.91], [3.56, 6.03, 21.89], [2.09, 1.33, 21.9], [-1.09, 5.08, 21.99], [6.25, 1.89, 23.03], [3.45, 4.64, 22.68], [-4.71, 7.05, 22.89], [-0.81, 3.86, 23.06], [-1.66, 6.23, 23.01], [1.81, 2.61, 22.83], [3.22, 7.2, 22.99], [6.55, 4.45, 22.73], [-5.98, 7.07, 24.67], [-0.62, 2.4, 24.72], [-1.95, 4.68, 24.68], [-3.4, 7.06, 24.59], [2.08, 2.41, 24.73], [0.69, 4.68, 24.7], [-0.6, 7.06, 24.65], [4.86, 2.37, 24.68], [3.46, 4.68, 24.66], [2.1, 7.04, 24.68], [7.45, 2.32, 24.74], [6.18, 4.69, 24.66], [4.69, 7.06, 24.67], [-2.82, 8.5, 13.57], [1.48, 5.02, 13.37], [9.41, 1.78, 13.74], [-3.08, 3.69, 13.54], [-0.11, 7.01, 13.84], [3.7, 3.98, 14.09], [-4.21, 6.01, 13.72], [-0.93, 1.93, 13.75], [0.84, 5.95, 14.59], [4.24, 2.61, 14.73], [-3.68, 4.77, 14.62], [-0.23, 0.77, 14.64], [5.81, 2.77, 15.11], [2.07, 6.57, 15.43], [1.18, 1.37, 15.16], [-2.53, 5.33, 15.59], [0.04, 4.99, 15.62], [3.55, 1.96, 16.05], [4.67, 6.36, 15.49], [8.33, 2.75, 15.92], [6.8, 2.57, 16.38], [3.33, 6.2, 16.37], [2.06, 1.51, 16.5], [-1.29, 4.91, 16.53], [-0.15, 8.12, 16.99], [3.16, 4.73, 17.02], [-4.74, 7.14, 17.31], [-1.48, 3.41, 17.07], [-1.27, 5.92, 17.79], [1.54, 2.68, 17.49], [3.43, 7.21, 17.62], [6.5, 3.65, 17.56], [-0.76, 7.37, 18.28], [2.36, 3.89, 18.17], [-5.47, 6.17, 18.37], [-2.23, 2.58, 18.24], [4.79, 1.18, 18.91], [1.25, 4.8, 18.9], [2.67, 9.16, 19.02], [6.1, 5.83, 18.94], [0.38, 7.19, 19.42], [3.38, 3.35, 19.28], [-4.36, 5.81, 19.5], [-1.16, 2.14, 19.36], [1.14, 5.93, 20.05], [4.3, 2.25, 20.01], [-3.57, 4.55, 20.14], [-0.43, 0.91, 20.11], [5.55, 3.02, 20.69], [2.62, 6.27, 20.6], [0.96, 1.38, 20.76], [-2.13, 4.92, 20.77], [0.34, 5.42, 21.36], [3.52, 1.42, 21.16], [5.05, 6.28, 21.35], [8.06, 2.72, 21.29], [8.52, 3.17, 1.3], [-2.32, 3.17, 1.3], [-3.66, 5.53, 1.26], [1.76, 0.82, 1.29], [0.4, 3.17, 1.33], [-0.96, 5.53, 1.29], [-2.3, 7.85, 1.28], [3.11, 3.17, 1.31], [1.75, 5.51, 1.27], [0.4, 7.86, 1.33], [5.81, 3.19, 1.32], [4.46, 5.52, 1.28], [3.09, 7.86, 1.3], [-6.36, 7.07, 3.44], [-0.95, 2.38, 3.44], [-2.31, 4.73, 3.42], [-3.65, 7.07, 3.42], [1.76, 2.38, 3.43], [0.41, 4.74, 3.43], [-0.95, 7.07, 3.42], [4.45, 2.38, 3.43], [3.11, 4.73, 3.44], [1.76, 7.07, 3.44], [7.17, 2.4, 3.44], [5.8, 4.74, 3.43], [4.46, 7.07, 3.43], [8.52, 3.15, 5.59], [-2.3, 3.16, 5.59], [-3.65, 5.5, 5.58], [1.77, 0.81, 5.58], [0.41, 3.15, 5.6], [-0.94, 5.49, 5.58], [-2.3, 7.83, 5.57], [3.1, 3.16, 5.58], [1.76, 5.5, 5.58], [0.41, 7.84, 5.58], [5.81, 3.16, 5.57], [4.46, 5.5, 5.58], [3.11, 7.84, 5.6], [0.42, 0.03, 7.72], [-0.94, 2.35, 7.72], [-2.28, 4.7, 7.72], [-3.65, 7.03, 7.71], [1.77, 2.34, 7.72], [0.42, 4.7, 7.72], [-0.94, 7.04, 7.68], [4.44, 2.36, 7.7], [3.1, 4.71, 7.72], [1.76, 7.05, 7.72], [7.17, 2.37, 7.69], [5.79, 4.72, 7.69], [4.48, 7.03, 7.7], [8.53, 3.08, 9.88], [-2.3, 3.12, 9.81], [-3.63, 5.48, 9.86], [1.8, 0.7, 9.89], [0.4, 3.09, 9.82], [-0.91, 5.49, 9.84], [-2.27, 7.77, 9.8], [3.1, 3.18, 9.85], [1.77, 5.49, 9.87], [0.41, 7.83, 9.82], [5.76, 3.17, 9.75], [4.4, 5.48, 9.86], [3.09, 7.84, 9.78], [-4.99, 9.31, 11.84], [-0.89, 2.28, 11.87], [-2.16, 4.57, 11.88], [-3.37, 6.97, 12.13], [3.17, 4.48, 12.17], [0.33, 4.56, 11.85], [-0.76, 7.0, 11.94], [4.41, 2.22, 11.78], [2.03, 8.35, 12.0], [6.88, 2.53, 11.85], [5.84, 4.77, 11.91], [4.31, 7.05, 12.11]]}, "notes_on_the_results": {"doubts": ["For Ag as an interstitial, or on a site beside an interstitial Ru atom, at the interface: the host can rebuild around it into a structure that is 0.42 eV lower in r²SCAN, at the relaxations' settings. That was set aside, so its forms here are only metastable, and a route through rebuilt ones might have a lower top.", "For Ag as an interstitial, or on a site beside an interstitial Ru atom, at the interface: it probably lies lower just beyond the searched zone, so it may not stay at the interface."]}, "run_times": ["search for forms and paths on the learned potential PET-MAD, 33 runs (95 to 160 atoms): 2 to 3,076 s each on 8 vCPUs (AMD EPYC, Intel Xeon).", "search for forms and paths on the learned potential PET-MAD, 3 runs (158 to 160 atoms): 80 to 11,702 s each on 16 vCPUs (AMD EPYC, Intel Xeon).", "force constants on the learned potential PET-MAD, from which DFT's optimiser starts, 27 runs (158 to 160 atoms): 46 to 491 s each on 8 vCPUs (AMD EPYC, Intel Xeon).", "r²SCAN relaxations of forms, paths and saddles in the DFT code, 39 runs (158 to 160 atoms): 13 to 489 s each on one H100.", "r²SCAN single point, with a search for lower electronic states, in the DFT code, 15 runs (96 to 160 atoms): 42 to 99 s each on one H100.", "PBEsol stresses of the perfect crystal, for its lattice, in the DFT code (2 atoms): 13 s on 16 vCPUs (AMD EPYC).", "PBEsol single point, with a search for lower electronic states, in the DFT code, 5 runs (158 to 160 atoms): 30 to 36 s each on one H100.", "RPBE stresses of the perfect crystal, for its lattice, in the DFT code (2 atoms): 13 s on 16 vCPUs (AMD EPYC).", "RPBE single point, with a search for lower electronic states, in the DFT code, 5 runs (158 to 160 atoms): 29 to 44 s each on one H100.", "PBEsol single point, with a search for lower electronic states, in the DFT code (159 atoms): 32 s on one H200.", "RPBE single point, with a search for lower electronic states, in the DFT code (159 atoms): 28 s on one H200.", "r²SCAN relaxations of forms, paths and saddles in the DFT code, 7 runs (95 to 96 atoms): 304 to 901 s each on 8 vCPUs (AMD EPYC 9755).", "PBEsol single point, with a search for lower electronic states, in the DFT code, 5 runs (95 to 96 atoms): 311 to 699 s each on 8 vCPUs (AMD EPYC, AMD EPYC 9755).", "RPBE single point, with a search for lower electronic states, in the DFT code, 5 runs (95 to 96 atoms): 413 to 827 s each on 8 vCPUs (AMD EPYC, AMD EPYC 9755).", "r²SCAN single point, with a search for lower electronic states, in the DFT code, 6 runs (95 atoms): 1,085 to 1,367 s each on 8 vCPUs (AMD EPYC 9755).", "r²SCAN single point, with a search for lower electronic states, in the DFT code (96 atoms): 357 s on 16 vCPUs (AMD EPYC)."]}